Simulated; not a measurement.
{"formula": "Hf2GeSb3", "space_group": "P-4m2", "property": "electric field gradients and quadrupole couplings", "method": {"name": "r²SCAN", "program": "dft", "known_error": "In our tests on 74 crystals, 83 quadrupole couplings of various elements lay typically 10% from the measured ones, and within 25% four times in five, though small ones can be far off."}, "notes": ["The gradients are for atoms at rest. Vzz is the tensor's principal value of largest size. A coupling is the size of eQVzz/h, for the isotope's tabulated quadrupole moment Q (Stone, IAEA, INDC(NDS)-0833, 2021). A site's number counts its element's sites in the structure's order.", "Spin–orbit coupling is left out, which can move the gradients at and beside Hf and Sb. In our tests it moved some heavy elements' by next to nothing, and Bi's in Bi₂Se₃ by over half."], "caution": "Some of these results are doubtful; see the notes after them.", "structure": {"cell": {"a": 3.943, "c": 8.6}, "sites": [["Hf", "2g", 0, 0.5, 0.2576], ["Ge", "1a", 0, 0, 0], ["Sb", "1b", 0.5, 0.5, 0], ["Sb", "2g", 0, 0.5, 0.6143]], "relaxed_in": "r²SCAN", "starting_structure": "a calculated one, made by putting other elements into a structure from the Materials Project or the Crystallography Open Database and relaxing it with the learned potential PET-OMat"}, "values": {"sites": {"Hf": {"Vzz_1e21_V_per_m2": -7.31, "asymmetry": 0.11, "isotope": "177Hf", "quadrupole_coupling_size_MHz": 596, "highest_NQR_line_MHz": 128}, "Ge": {"Vzz_1e21_V_per_m2": -16.7, "asymmetry": 0.0, "isotope": "73Ge", "quadrupole_coupling_size_MHz": 79.3, "highest_NQR_line_MHz": 13.2}, "Sb1": {"Vzz_1e21_V_per_m2": -26.8, "asymmetry": 0.0, "Vzz_axis": "along c", "isotope": "121Sb", "quadrupole_coupling_size_MHz": 352, "highest_NQR_line_MHz": 106}, "Sb2": {"Vzz_1e21_V_per_m2": 4.56, "asymmetry": 0.03, "Vzz_axis": "along c (towards a neighbouring Hf)", "isotope": "121Sb", "quadrupole_coupling_size_MHz": 59.9, "highest_NQR_line_MHz": 18.0}}}, "ground_state": {"method": "r²SCAN", "program": "dft", "energy_above_hull_meV_per_atom": 4, "magnetic_order": "none"}, "notes_on_the_results": {"notes": ["By Löwdin's projections, Sb1's p orbital along the axis of Vzz holds 1.30 electrons, and the two across it 1.00 each on average; Sb2's p orbital along the axis of Vzz holds 1.15 electrons, and the two across it 1.18 each on average. These counts move charge from anions to cations, so they compare only between sites with like neighbours, and to about 0.03 electron. In our tests such counts followed large changes of a gradient, but not always those of about 10%.", "At Hf and Ge, a coarser mesh of k-points may change the gradient by up to a quarter, or by 0.04 × 10²¹ V/m² where it is small."]}, "run_times": {"this_property": ["r²SCAN single point with electric field gradients (6 atoms, 2,904 k-points): 23 s on 16 vCPUs (AMD EPYC).", "r²SCAN single point with electric field gradients (6 atoms, 1,440 k-points): 39 s on 4 vCPUs (AMD EPYC).", "r²SCAN single point (6 atoms, 648 k-points): 26 s on 4 vCPUs (AMD EPYC).", "Together these used 10 vCPU-minutes."]}}